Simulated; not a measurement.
{"formula": "Cr3Rh2N", "space_group": "P4_132", "property": "relaxed structure and formation energy", "method": {"name": "r²SCAN", "program": "dft", "known_error": "On magnetic metals in our tests, it missed measured formation enthalpies by 0.08 eV per atom and volumes by 2% on average. Its competing phases and elements may have used any of our builds. Put on one zero, their energies agreed within 0.13 meV per atom in nine of ten, but about one magnetic run in fifty ended in another state."}, "notes": ["A learned potential took the relaxation's first steps, and DFT finished it. No distortion of lower symmetry was looked for, except any that an order of spins or orbitals brings, so the crystal may be unstable against one.", "The hull is built from a list of measured and predicted phases of these elements, in the same method. Most of those were relaxed by a learned potential and then loosely by DFT, which in a few left the potential's cell as it was.", "In our tests the cohesive energies of 22 transition metals missed by 0.4 eV per atom on average, and a compound carries its elements' errors in proportion.", "The states at the Fermi level are averaged over about 0.1 eV.", "Our list of phases has no other structure of this formula, so none was compared.", "r²SCAN can give a metal moments that are too large, or that the real one lacks, and can choose the wrong order."], "caution": "Some of these results are doubtful; see the notes after them.", "structure": {"cell": {"a": 6.64}, "sites": [["Cr", "12d", 0.125, 0.2114, 0.4614], ["Rh", "8c", 0.0673, 0.0673, 0.0673], ["N", "4a", 0.375, 0.375, 0.375]], "relaxed_in": "r²SCAN", "before_relaxation": {"source": "a guess, made by putting other elements into a known structure and scaling its cell", "space_group": "P4_132", "cell": {"a": 6.414}, "sites": [["Cr", "12d", 0.125, 0.2024, 0.4524], ["Rh", "8c", 0.0671, 0.0671, 0.0671], ["N", "4a", 0.375, 0.375, 0.375]]}}, "values": {"formation_energy_eV_per_atom": -0.232, "energy_above_hull_meV_per_atom": 155, "cohesive_energy_eV_per_atom": 4.59, "band_gap_eV": 0.0, "states_at_fermi_level_per_eV_per_atom": 0.83, "unenhanced_sommerfeld_coefficient_mJ_per_K2_per_mol_of_atoms": 1.96, "density_g_per_cm3": 8.53, "volume_Å3_per_atom": 12.2, "magnetic_order": "antiferromagnetic", "kind_of_order_is_decided_in_this_method": true, "net_moment_μB_per_formula_unit": 0.0, "dimensions_of_bonding": 3, "is_polar": false, "nearest_neighbours_Å": {"Cr–N": 2.07, "Rh–Rh": 2.47}, "neighbours": {"Cr": "2 N at 2.07 Å (160° apart), 6 Cr (2 at 2.66 and 4 at 2.84 Å) and 6 Rh (2 at 2.69, 2 at 2.81 and 2 at 2.84 Å)", "Rh": "3 Rh at 2.47 Å and 9 Cr (3 at 2.69, 3 at 2.81 and 3 at 2.84 Å)", "N": "6 Cr at 2.07 Å"}, "lowest_mixture_of_other_formulas": [{"formula": "CrRh", "space_group": "P4/mmm", "share_of_atoms": 0.667, "formation_energy_eV_per_atom": -0.15, "structure_is_by_analogy": true}, {"formula": "CrN", "space_group": "Fm-3m", "share_of_atoms": 0.333, "formation_energy_eV_per_atom": -0.862, "structure_is_from": "the Materials Project"}], "energy_above_that_mixture_meV_per_atom": 155}, "notes_on_the_results": {"notes": ["The formation energy is relative to antiferromagnetic bcc Cr, fcc Rh and N₂ molecules.", "A non-collinear magnetic order, of which none was calculated, is likely to be lower.", "In its magnetic order, a distortion strains the crystal by up to 0.2% and shifts atoms by up to 0.07 Å, which is averaged out in the structure that is given. Before that averaging, 1/3 of Cr has 2 N at 2.10 Å, 1/3 has 2 N at 2.03 and 2.06 Å and 1/3 has 2 N at 2.04 and 2.08 Å."]}, "run_times": {"relaxation_and_ground_state": ["The learned potential PET-OMat, first guess at the structure, which DFT may not use (24 atoms): 10 s on 4 vCPUs (AMD EPYC).", "r²SCAN single point, 4 runs (24 atoms): from 9 s (128 k-points, light settings) to 30 s (32 k-points, spin-polarised) on 4 vCPUs (AMD EPYC), summing to 66 s.", "r²SCAN single point, 53 runs (spin-polarised): from 8 s (24 atoms, 108 k-points, light settings) to 2.4 min (24 atoms, 128 k-points, light settings) on 16 vCPUs, summing to 32 min.", "r²SCAN relaxation, 14 runs (spin-polarised): from 18 s (24 atoms, 128 k-points, 6 steps) to 3.5 min (24 atoms, 128 k-points, 7 steps) on 16 vCPUs, summing to 17 min.", "r²SCAN single point, 4 runs (24 atoms, spin-polarised, light settings): from 42 s (108 k-points) to 60 s (128 k-points) on 4 vCPUs (AMD EPYC), summing to 3.3 min.", "r²SCAN single point with band energies (48 atoms, 160 k-points, bands at 102 k-points, spin-polarised): 6.7 min on 16 vCPUs (Intel Xeon).", "Together these used 15 vCPU-hours."]}}